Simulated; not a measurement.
{"formula": "(NH4)3Ga2(PO4)3", "space_group": "C2/c", "property": "Bader charges", "method": {"name": "r²SCAN, with Bader's analysis of the density", "program": "our DFT code", "known_error": "In our tests on over 100 crystals, our DFT code's and VASP's mean charges of an element differed by 0.01 e in the median, and by about 0.3 e at most, in perchlorates, where our DFT code's match a calculation with all the electrons."}, "notes": ["Sites are numbered by element in the order of the structure's list, and are given only where an element's atoms differ by 0.05 e or more.", "A Bader charge is not an oxidation state: in a salt it's usually smaller, and in an alloy it also counts how the atoms share the space.", "Our own script averages the atoms' charges, and gives any maximum of the density on a bond between two like atoms of a non-metal or metalloid to those atoms.", "The remaining notes are on the crystal's structure and ground state.", "The gap in r²SCAN is typically 20 to 30% too narrow, by our tests."], "values": {"mean_charges_e": {"N": -1.2, "H": 0.51, "Ga": 2.09, "P": 3.88, "O": -1.53}, "charges_of_unlike_sites_e": {"H1": 0.54, "H2": 0.53, "H3": 0.47, "H4": 0.5, "H5": 0.5, "H6": 0.51}, "mean_basin_volumes_Å3": {"N": 15.9, "H": 2.6, "Ga": 7.7, "P": 2.8, "O": 15.6}}, "structure": {"cell": {"a": 13.373, "b": 10.222, "c": 9.063, "beta": 110.59}, "sites": [["N", "4e", 0, 0.0975, 0.25], ["N", "8f", 0.1112, 0.2047, 0.9605], ["H", "8f", 0.0415, 0.0347, 0.1998], ["H", "8f", 0.0322, 0.1758, 0.9351], ["H", "8f", 0.0527, 0.1548, 0.3335], ["H", "8f", 0.1125, 0.2568, 0.864], ["H", "8f", 0.1379, 0.2655, 0.0569], ["H", "8f", 0.1592, 0.1228, 0.978], ["Ga", "8f", 0.1669, 0.4249, 0.5781], ["P", "4e", 0, 0.505, 0.25], ["P", "8f", 0.2083, 0.1246, 0.6613], ["O", "8f", 0.0508, 0.4121, 0.3913], ["O", "8f", 0.0805, 0.404, 0.715], ["O", "8f", 0.0925, 0.1023, 0.6443], ["O", "8f", 0.2147, 0.4139, 0.1713], ["O", "8f", 0.2315, 0.0444, 0.5336], ["O", "8f", 0.2369, 0.2702, 0.6548]], "relaxed_in": "r²SCAN", "starting_structure": "a calculated one from the Materials Project"}, "ground_state": {"method": "r²SCAN", "program": "our DFT code", "energy_above_hull_meV_per_atom": 0, "magnetic_order": "none"}, "run_times": {"this_property": ["Our DFT code, r²SCAN single point with Bader charges (64 atoms, 75 k-points): 39 s on 16 vCPUs (AMD EPYC)."]}}